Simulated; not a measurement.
{"step": "SiH2F2* → SiH2F* + F*", "face": "W(110)", "about": "Part of a network of reactions for the thermal atomic layer deposition of W on itself. The slab was cut from the crystal at rev-vdW-DF2's lattice (a = 3.172 Å), and is 6.7 Å thick, with its lowest 50% of atoms held. In rev-vdW-DF2's tests of this slab with Cl, CO and an adatom, a finer k-mesh than the energies' moved an energy of adsorption by up to 0.04 eV (2.1%), a wider cell (where the site was the same) by 0.010 eV (0.5%), and more held layers by 0.02 eV (0.8%), where the percentages are of those energies' mean size.", "method": "Plane-wave PAW DFT in our DFT code. rev-vdW-DF2 made the structures and vibrations, from starts that learned potentials proposed, and r²SCAN+rVV10, optB88-vdW and RPBE are single points on those structures. optB88-vdW is close kin to rev-vdW-DF2, so their agreement shows little, and RPBE has no dispersion, so it binds large fragments too weakly. A star marks what is adsorbed. Each fragment is alone in its cell on a clean face, where a film that grows is crowded and rough. Energies are electronic, with no zero-point energy unless they say so. The slab is W64, with its lowest 32 atoms held, in a cell of 1.14 nm² by 22.5 Å, with a dipole correction. Its k-mesh is 3×3 for structures and 3×3 for energies, which are extrapolated from a Gaussian smearing of 0.2 eV. Each energy had a search for lower electronic states. rev-vdW-DF2's also tested for a magnet, and the other methods have spin only where it found one. Wavenumbers are with the slab held still, so by the reduced mass the stretch of a bond to one of its atoms is too low, by up to about half where that atom is much the lighter. Reactants and products are each at their lowest found, and apart, from runs that aren't among those timed here. For a metal complex that any cycle doses, a whole silane, H2, O2, O3 and N2O, that is only among the forms in which it lands from the gas. Free molecules and solids were relaxed in rev-vdW-DF2 too, in cells and meshes of their own, and each method has one cutoff for them and the slab. Atoms count as bonded within 1.22 times the sum of their covalent radii plus 0.1 Å, and hollows of different stacking aren't told apart.", "search": "The learned potential PET-MAD began 18 scans and 40 guesses with the bonds half made, and refined the lowest, which it also tried at 24 other places. Another learned potential climbed from 32 copies of the lowest tops. DFT tried 2 of the lowest paths, and a lower one may exist. Moves between sites and conformers are taken to be faster than the step. One calculator jumped between all these structures, which is the likely cause of any warning on its trajectory's energy.", "known_errors": ["Against 15 barriers of small molecules on Ru, Rh, Ir and NiAl, derived from measurements (three are those of functionals that match molecular beams, one of them RPBE), the mean absolute error was 0.41 eV (46% of the mean size) in rev-vdW-DF2, 0.50 (55%) in r²SCAN+rVV10, 0.35 (39%) in optB88-vdW and 0.16 (18%) in RPBE. On average rev-vdW-DF2 put the 7 from the gas 0.56 eV (77%) too low, the 5 splittings on the surface 0.29 eV (31%) too low and the 3 recombinations 0.28 eV (22%) too high. In rev-vdW-DF2, 29 differences between them of over 0.2 eV (0.87 on average) were 58% off, and 86% had the right sign. So rev-vdW-DF2 missed our pass mark (0.2 eV and 25%, with differences under 50% off and 85% right in sign). RPBE met it. Trends between faces are barely tested. No measured case had a halogen, a precursor or a large ligand, or was on Mo or a silicide.", "A random 162 steps were searched again on PET-MAD alone, about three times as hard and from another seed. In rev-vdW-DF2 its top was over 0.1 eV lower (about 14% of a typical barrier) in 24, and that much higher in 11. Only 10 of the lower ones were converged saddles that lead to the products, and those were at most 0.5 eV lower.", "As a test of the program alone, VASP made r²SCAN+rVV10 single points on the same structures for 1099 steps of smaller fragments without spin. Its barriers differed from our DFT code's by a mean 0.004 eV (0.6% of their mean size), and by at most 0.03."], "outcome": "The top is a saddle that was converged on DFT's forces, with a negative curvature along its mode. DFT relaxations from its two sides gave the structures before and after it. Those could stop at 0.05 eV/Å, so either may be a shelf and no true minimum.", "top_above_the_reactants_eV": {"rev-vdW-DF2": 0.41, "r²SCAN+rVV10": 0.42, "optB88-vdW": 0.45, "RPBE": 0.5, "range": "0.09 eV, 20% of their mean size (0.04 eV without RPBE)"}, "top_above_the_free_molecule_eV": {"rev-vdW-DF2": -1.86, "r²SCAN+rVV10": -2.29, "optB88-vdW": -1.68, "RPBE": -1.2, "range": "1.09 eV, 62% of their mean size (0.61 eV without RPBE)", "signs": "agree"}, "reaction_energy_eV": {"rev-vdW-DF2": 0.12, "r²SCAN+rVV10": 0.12, "optB88-vdW": 0.15, "RPBE": 0.24, "range": "0.12 eV, 76% of their mean size (0.03 eV without RPBE)", "signs": "agree"}, "rates": {"about": "By transition-state theory, at kT/h over the highest in free energy of the top and the two sides, with no tunnelling, diffusion or count of equivalent paths. Where two fragments meet, a constant is per site, and is to be multiplied by both coverages. The adsorbate's atoms vibrate harmonically on a rigid slab, with imaginary modes and those under 50 cm⁻¹ raised to that, which understates the entropy of what is loosely bound.", "°C": [200, 300, 400], "forward": {"rev-vdW-DF2_zero_point_change_to_the_top_eV": -0.04, "rev-vdW-DF2_prefactor_over_the_top_at_300_°C_per_s": "2.4e+12", "log10_rate_constant_per_s": {"rev-vdW-DF2": [8.4, 9.1, 9.6], "r²SCAN+rVV10": [8.2, 9.0, 9.5], "optB88-vdW": [8.0, 8.8, 9.3], "RPBE": [7.4, 8.3, 9.0], "range": [1.0, 0.8, 0.6], "range_without_RPBE": [0.4, 0.3, 0.3]}}, "backward": {"rev-vdW-DF2_zero_point_change_to_the_top_eV": 0.0, "rev-vdW-DF2_prefactor_over_the_top_at_300_°C_per_s": "2.7e+12", "log10_rate_constant_per_s": {"rev-vdW-DF2": [9.3, 9.9, 10.3], "r²SCAN+rVV10": [9.1, 9.7, 10.1], "optB88-vdW": [9.2, 9.8, 10.2], "RPBE": [9.7, 10.2, 10.5], "range": [0.6, 0.5, 0.4], "range_without_RPBE": [0.2, 0.2, 0.2]}}, "from_the_gas": {"about": "Of an ideal gas that is trapped at every collision, and then either leaves or takes this step, on 15 sites a nm².", "collisions_per_site_and_s_at_10_Pa": [9800.0, 8900.0, 8200.0], "log10_chance_per_collision": {"rev-vdW-DF2": [0.0, 0.0, 0.0], "r²SCAN+rVV10": [0.0, 0.0, 0.0], "optB88-vdW": [0.0, 0.0, 0.0], "RPBE": [0.0, 0.0, 0.0], "range": [0.0, 0.0, 0.0], "range_without_RPBE": [0.0, 0.0, 0.0]}}}, "in_rev-vdW-DF2": {"apart": {"SiH2F2*": "Si to 4 W; H to 1 W (×2)", "F*": "F to 2 W", "SiH2F*": "Si to 3 W; H to 1 W (×2)"}, "along_the_path": {"before": {"eV_against_the_top_on_the_structures_mesh": -0.41, "parting_Si2–F5_Å": 1.66, "bonded": "Si to 4 W; H to 1 W (×2)"}, "top": {"eV_against_the_top_on_the_structures_mesh": 0.0, "parting_Si2–F5_Å": 2.29, "bonded": "Si to 4 W; H to 1 W (×2); F to 1 W"}, "after": {"eV_against_the_top_on_the_structures_mesh": -0.2, "parting_Si2–F5_Å": 3.19, "bonded": "Si to 3 W; H to 1 W (×2); F to 1 W"}}, "at_the_top": {"bonds_to_the_slab_Å": {"Si2–W(s)": [2.47, 2.47, 2.81, 2.99], "H3–W(s)": [1.82], "H4–W(s)": [1.82], "F5–W(s)": [2.01]}, "own_bonds_Å": {"F1–Si2": 1.6, "Si2–H3": 1.74, "Si2–H4": 1.74, "Si2–F5": 2.29}, "bader_charge_e": -1.04, "bader_charges_e": {"F1": -0.84, "Si2": 1.47, "H3": -0.48, "H4": -0.48, "F5": -0.71}, "work_function_eV": {"clean": 5.02, "with_it": 5.31}, "d_band_centre_of_the_bonded_atoms_when_clean_eV": 0.0, "largest_move_of_a_slab_atom_Å": 0.19, "wavenumbers_cm-1": "207i 99 126 168 194 277 304 458 483 490 885 955 970 1624 1628", "structure_Å": "F1 0.00 0.00 3.47; Si2 -0.17 0.12 1.89; H3 0.40 1.77 1.82; H4 -1.53 -0.97 1.83; F5 -2.02 1.43 2.17; W(s) -1.22 -1.13 0.03; W(s) -2.17 1.53 0.17; W(s) 1.56 -1.11 0.05; W(s) 0.66 1.53 0.03"}}, "doubts": ["Some of these results are doubtful; see the notes after them."], "notes_on_the_results": {"doubts": ["On PET-MAD the molecule broke as it landed in 40 of 112 tries, so it probably also has a faster way to split than this one."]}, "run_times": ["a search for a fragment's poses with the learned potential PET-MAD (69 atoms): 509 s on 16 vCPUs (AMD EPYC).", "a search for a step's saddles with the learned potential PET-MAD (69 atoms): 649 s on 16 vCPUs (Intel Xeon).", "rev-vdW-DF2 search for a saddle and its ends in our DFT code, with the learned potential PET-MAD choosing the steps (69 atoms): 1,412 s on 16 vCPUs (Intel Xeon).", "rev-vdW-DF2 relaxation of a slab in our DFT code (64 atoms): 78 s on 16 vCPUs (Intel Xeon).", "rev-vdW-DF2 single point on a slab in our DFT code, with a search for lower electronic states, 3 runs (64 to 69 atoms): 35 to 337 s each on 16 vCPUs (AMD EPYC).", "r²SCAN+rVV10 single point on a slab in our DFT code, with a search for lower electronic states, 2 runs (64 to 69 atoms): 184 to 196 s each on 16 vCPUs (Intel Xeon).", "optB88-vdW single point on a slab in our DFT code, with a search for lower electronic states, 2 runs (64 to 69 atoms): 45 to 75 s each on 16 vCPUs (AMD EPYC).", "RPBE single point on a slab in our DFT code, with a search for lower electronic states, 2 runs (64 to 69 atoms): 35 to 36 s each on 16 vCPUs (AMD EPYC).", "searches for saddles and their ends with a learned potential, and not DFT (69 atoms): 14 s on one shared H100.", "rev-vdW-DF2 force constants of an adsorbate by finite differences in our DFT code (69 atoms): 750 s on 16 vCPUs (AMD EPYC)."]}